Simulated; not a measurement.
{"formula": "Y2Th", "space_group": "R-3m", "property": "relaxed structure and formation energy", "method": {"name": "r²SCAN", "program": "our DFT code", "known_error": "On alloys and other crystals with few anions or none in our tests, it missed measured formation enthalpies by 0.05 eV per atom and volumes by 1.5% on average. Its competing phases and elements may have used any of our builds. Put on one zero, their energies agreed within 0.13 meV per atom in nine of ten, but about one magnetic run in fifty ended in another state."}, "notes": ["A learned potential took the relaxation's first steps, and DFT finished it. No distortion of lower symmetry was looked for, except any that an order of spins or orbitals brings, so the crystal may be unstable against one.", "The values with spin–orbit coupling rest on a further run, with no atom moved. All the others leave it out. In our tests on ThN and ThTe, the coupling raised the formation energy by 0.01 eV per atom in our DFT code, but by 0.06 and 0.03 in VASP.", "The hull is built from a list of measured and predicted phases of these elements, in the same method. Most of those were relaxed by a learned potential and then loosely by DFT, which in a few left the potential's cell as it was.", "In our tests the cohesive energies of 22 transition metals missed by 0.4 eV per atom on average, and a compound carries its elements' errors in proportion.", "In our tests the cohesive energies of Th to Cm missed by up to 1 eV per atom.", "The states at the Fermi level are averaged over about 0.1 eV.", "The formation energy is relative to hcp Y (ferromagnetic in r²SCAN, unlike the real metal; the moments lower that metal by about 40 meV per Y atom) and fcc Th.", "Our list of phases has no other structure of this formula, so none was compared.", "Thorium has no stable isotope, so this crystal is radioactive."], "structure": {"cell": {"a": 3.62, "c": 25.75}, "sites": [["Y", "6c", 0, 0, 0.2243], ["Th", "3a", 0, 0, 0]], "relaxed_in": "r²SCAN", "before_relaxation": {"source": "a calculated one, made by putting other elements into a structure from the Materials Project or the Crystallography Open Database and relaxing it with the learned potential PET-OMat", "space_group": "R-3m", "cell": {"a": 3.591, "c": 25.784}, "sites": [["Y", "6c", 0, 0, 0.2242], ["Th", "3a", 0, 0, 0]]}}, "values": {"formation_energy_eV_per_atom": 0.008, "energy_above_hull_meV_per_atom": 8, "cohesive_energy_eV_per_atom": 4.72, "band_gap_eV": 0.0, "states_at_fermi_level_per_eV_per_atom": 1.12, "unenhanced_sommerfeld_coefficient_mJ_per_K2_per_mol_of_atoms": 2.63, "density_g_per_cm3": 6.99, "volume_Å3_per_atom": 32.47, "magnetic_order": "none", "formation_energy_with_spin_orbit_eV_per_atom": 0.006, "band_gap_with_spin_orbit_eV": 0.0, "states_at_fermi_level_with_spin_orbit_per_eV_per_atom": 1.16, "dimensions_of_bonding": 3, "is_polar": false, "nearest_neighbours_Å": {"Y–Th": 3.5}, "neighbours": {"Y": "3 Th at 3.50 Å and 9 Y (6 at 3.62 and 3 at 3.63 Å) [anticuboctahedron]", "Th": "6 Y at 3.50 Å and 6 Th at 3.62 Å [cuboctahedron]"}, "lowest_mixture_of_other_formulas": [{"formula": "Y", "share_of_atoms": 0.667}, {"formula": "Th", "share_of_atoms": 0.333}], "energy_above_that_mixture_meV_per_atom": 8}, "notes_on_the_results": {"notes": ["The relaxed crystal is itself among the listed phases, one from OQMD.", "No lower state came from starting with parallel or opposed spins. The first, coarse run had moments, which died in the relaxation."]}, "run_times": {"relaxation_and_ground_state": ["Our DFT code, r²SCAN single point, 16 runs: from 5 s (3 atoms, 432 k-points, light settings) to 38 s (6 atoms, 200 k-points, spin-polarised, light settings) on 4 vCPUs, summing to 4.2 min.", "Our DFT code, r²SCAN relaxation, 3 runs (3 atoms, 5 steps): from 14 s (432 k-points, spin-polarised) to 42 s (2,700 k-points) on 4 vCPUs, summing to 83 s.", "Our DFT code, r²SCAN single point with band energies (3 atoms, 578 k-points, bands at 267 k-points): 17 s on 4 vCPUs (Intel Xeon Platinum 8488C).", "Our DFT code, r²SCAN single point with density of states (3 atoms, 1,728 k-points): 7 s on 4 vCPUs (AMD EPYC 9R45).", "Our DFT code, r²SCAN+SOC single point with density of states (3 atoms, 1,728 k-points): 21 s on 4 vCPUs (Intel Xeon 6975P-C).", "Together these used 25 vCPU-minutes."]}}